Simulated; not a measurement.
{"formula": "Ru2GeP", "space_group": "P2_1/c", "property": "electric field gradients and quadrupole couplings", "method": {"name": "r²SCAN", "program": "dft", "known_error": "In our tests on 74 crystals, 83 quadrupole couplings of various elements lay typically 10% from the measured ones, and within 25% four times in five, though small ones can be far off."}, "notes": ["The gradients are for atoms at rest. Vzz is the tensor's principal value of largest size. A coupling is the size of eQVzz/h, for the isotope's tabulated quadrupole moment Q (Stone, IAEA, INDC(NDS)-0833, 2021). A site's number counts its element's sites in the structure's order."], "caution": "Some of these results are doubtful; see the notes after them.", "values": {"sites": {"Ru1": {"Vzz_1e21_V_per_m2": 8.25, "asymmetry": 0.2, "isotope": "101Ru", "quadrupole_coupling_size_MHz": 91.8, "highest_NQR_line_MHz": 27.3}, "Ru2": {"Vzz_1e21_V_per_m2": 10.1, "asymmetry": 0.26, "isotope": "101Ru", "quadrupole_coupling_size_MHz": 113, "highest_NQR_line_MHz": 33.4}, "Ge": {"Vzz_1e21_V_per_m2": -9.51, "asymmetry": 0.39, "Vzz_axis": "at 21° to its shortest bond (to Ru)", "isotope": "73Ge", "quadrupole_coupling_size_MHz": 45.1, "highest_NQR_line_MHz": 7.42}, "P": {"Vzz_1e21_V_per_m2": -3.42, "asymmetry": 0.63}}}, "structure": {"cell": {"a": 6.249, "b": 6.284, "c": 5.704, "beta": 90.06}, "sites": [["Ru", "4e", 0.1005, 0.2061, 0.491], ["Ru", "4e", 0.3521, 0.6985, 0.011], ["Ge", "4e", 0.3769, 0.0662, 0.1877], ["P", "4e", 0.1275, 0.5542, 0.3055]], "relaxed_in": "r²SCAN", "starting_structure": "a calculated one from the Alexandria database"}, "ground_state": {"method": "r²SCAN", "program": "dft", "energy_above_hull_meV_per_atom": 0, "magnetic_order": "none"}, "notes_on_the_results": {"notes": ["By Löwdin's projections, Ge's p orbital along the axis of Vzz holds 1.01 electrons, and the two across it 0.86 each on average. These counts move charge from anions to cations, so they compare only between sites with like neighbours, and to about 0.03 electron. In our tests an imbalance of under 0.2 electron followed the gradient poorly.", "At Ru1, Ru2 and P, a coarser mesh of k-points may change the gradient by up to a quarter, or by 0.04 × 10²¹ V/m² where it is small."]}, "run_times": {"this_property": ["r²SCAN single point with electric field gradients, 2 runs (16 atoms): 17 s (384 k-points) and 24 s (784 k-points) on 16 vCPUs (AMD EPYC).", "r²SCAN single point (16 atoms, 384 k-points): 25 s on 16 vCPUs (AMD EPYC).", "Together these used 18 vCPU-minutes."]}}